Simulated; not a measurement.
{"formula": "Y2IrO6", "space_group": "P4_2/mnm", "property": "altermagnetism and spin splitting", "method": {"name": "r²SCAN", "program": "dft", "known_error": "Its classing of a given order agreed with a second analysis for all 137 antiferromagnets in our tests, so it is as sure as the calculated order and structure."}, "notes": ["The values leave out spin–orbit coupling.", "The remaining notes are on the crystal's structure and ground state.", "With spin–orbit coupling a gap in r²SCAN is usually too narrow, so it needn't be nearer the real one than the gap without.", "The magnetic orders were compared without spin–orbit coupling, which is strong on Ir, and can change which is lowest.", "r²SCAN can choose the wrong magnetic order, or give one to a crystal that really has none."], "caution": "The crystal's structure or ground state is in some doubt; see the notes after the results.", "values": {"is_altermagnet": false, "largest_spin_moment_within_a_sphere_μB": 1.15, "best_other_order_less_best_altermagnet_meV_per_magnetic_atom": -40}, "structure": {"cell": {"a": 4.944, "c": 9.927}, "sites": [["Y", "4e", 0, 0, 0.3318], ["Ir", "2a", 0, 0, 0], ["O", "4f", 0.2755, 0.2755, 0], ["O", "8j", 0.3155, 0.3155, 0.3552]], "relaxed_in": "r²SCAN", "starting_structure": "a calculated one from the Alexandria database"}, "ground_state": {"method": "r²SCAN", "program": "dft", "energy_above_hull_meV_per_atom": 74, "magnetic_order": "antiferromagnetic"}, "notes_on_the_results": {"notes": ["In the calculated order, spins are opposed in all of the Ir–Ir pairs at 4.94 Å and in half at 6.07 Å. The real crystal's pattern can be another.", "It isn't an altermagnet, since a translation takes one spin's atoms to the other's, which makes the two spins' bands the same at every k-point. Of the orders that were searched, the best altermagnet lies 40 meV per Ir higher. That compares the best order of each sort on the structure and k-points of the search's rougher runs, and so leaves out what each gains by relaxing.", "The remaining notes are on the crystal's structure and ground state.", "Another structure of this formula, one from Alexandria in space group P2_1/c, lies 36 meV per atom below the crystal.", "The ground state's band edges weren't searched for again with spin–orbit coupling, so its gap with that may be too wide.", "Without a U, the gap in r²SCAN of a compound with moments on an open d shell can be several times too narrow."]}}